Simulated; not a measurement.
{"formula": "Y6BSe5", "space_group": "C2/m", "property": "orbital make-up of the electronic states", "method": {"name": "r²SCAN, with Löwdin's projections of the states", "program": "our DFT code", "known_error": "In our tests on 61 crystals, our DFT code and VASP agreed within 0.05 eV on a centre and 1 point on a share nine times in ten, but another choice of orbitals often changes a share by 10 to 60% of itself, and typically moves a centre by 0.1 eV, or by 0.3 for an early metal's d and 0.7 for a metal's p."}, "notes": ["Our DFT code projects the states on free atoms' orbitals, made orthogonal by Löwdin's method, and our own script averages over energy, so counts and shares are approximate.", "A shell's centre is the mean energy of the middle 80% of its filled states, over all its element's atoms, and its marks are the means around their 10% and 90% points. Its count includes its share of the bonds, so a formally empty shell has one too.", "Energies are from the Fermi level, and states are counted down to −17 eV. A shell may have gaps between its marks, so its centre is a mean and needn't be a level. Weight in a distant band can pull a mark far out, and the centre too.", "Densities of states are of both spins, and are converged to about 5%, except beside narrow peaks and in dips. Those at the Fermi level are averaged over about 0.1 eV, so beside a steep edge they take in its tail.", "The rest of the states lies in shells that aren't named, such as most elements' outer s, or in no orbital, as between the atoms. Most metals' empty p shells aren't projected on, so their neighbours' counts and shares take in part of that weight.", "The d shell of Y is wide enough to take in part of the neighbours' states, so its weight in the filled states and at the Fermi level can be too high.", "These states are calculated without spin–orbit coupling, which would split Se 4p."], "values": {"filled_shells": {"Y 4d": {"electrons_per_atom": 2.0, "centre_eV": null, "lower_mark_eV": null, "upper_mark_eV": -0.4}, "B 2p": {"electrons_per_atom": 2.7, "centre_eV": -1.68, "lower_mark_eV": -2.2, "upper_mark_eV": -1.4}, "Se 4p": {"electrons_per_atom": 4.7, "centre_eV": -4.85, "lower_mark_eV": -6.0, "upper_mark_eV": -3.8}}, "states_at_the_fermi_level_per_eV_per_atom": 0.38, "mean_states_per_eV_per_atom_in_ranges_from_the_fermi_level": {"−1.5 to 0 eV": 0.19, "−0.3 to 0 eV": 0.34, "0 to 0.3 eV": 0.4, "0 to 1.5 eV": 0.47}, "shares_at_the_fermi_level_percent": {"Y 4d": 86, "Se 4p": 7, "B 2p": 2, "the rest": 5}, "states_at_the_fermi_level_per_eV_per_atom_of_its_element": {"Y 4d": 0.65, "B 2p": 0.1, "Se 4p": 0.062}}, "structure": {"cell": {"a": 7.029, "b": 12.119, "c": 7.002, "beta": 109.48}, "sites": [["Y", "4i", 0.2236, 0, 0.7685], ["Y", "8j", 0.2268, 0.1513, 0.2287], ["B", "2a", 0, 0, 0], ["Se", "2d", 0, 0.5, 0.5], ["Se", "4g", 0, 0.3344, 0], ["Se", "4h", 0, 0.1742, 0.5]], "relaxed_in": "r²SCAN", "starting_structure": "a calculated one from the Alexandria database"}, "ground_state": {"method": "r²SCAN", "program": "our DFT code", "energy_above_hull_meV_per_atom": 0, "magnetic_order": "none"}, "notes_on_the_results": {"notes": ["Part of Y 4d lies far down, among the s bands, which pull its lower mark down to −9.7 eV, and can pull its centre too, which comes out at −3.49 eV, so neither is given as a value.", "Within 1.5 eV of the Fermi level the density of states, per eV and atom and averaged over about 0.1 eV, is highest (0.77) at the upper end of that range. Within 1.5 eV of the Fermi level it is lowest (0.046) at −1.30 eV."]}, "run_times": {"this_property": ["Our DFT code, r²SCAN single point with density of states (12 atoms, 6×6×6 k-mesh, 1,440-point k-mesh for the density of states): 53 s on 16 vCPUs (AMD EPYC)."]}}